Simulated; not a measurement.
{"formula": "La2Pd3InGe4", "space_group": "P-4m2", "property": "Bader charges", "method": {"name": "r²SCAN, with Bader's analysis of the density", "program": "our DFT code", "known_error": "In our tests on over 100 crystals, our DFT code's and VASP's mean charges of an element differed by 0.01 e in the median, and by about 0.3 e at most, in perchlorates, where our DFT code's match a calculation with all the electrons."}, "notes": ["Sites are numbered by element in the order of the structure's list, and are given only where an element's atoms differ by 0.05 e or more.", "A Bader charge is not an oxidation state: in a salt it's usually smaller, and in an alloy it also counts how the atoms share the space.", "Our own script averages the atoms' charges, and gives any maximum of the density on a bond between two like atoms of a non-metal or metalloid to those atoms.", "Electrons between the atoms, as in an electride, count as an atom's unless the density has a maximum there."], "values": {"mean_charges_e": {"La": 1.58, "Pd": -0.79, "In": 0.3, "Ge": -0.27}, "charges_of_unlike_sites_e": {"Pd1": -0.66, "Pd2": -0.85, "Ge1": -0.04, "Ge2": -0.03, "Ge3": -0.51}, "mean_basin_volumes_Å3": {"La": 22.2, "Pd": 20.7, "In": 20.2, "Ge": 19.2}}, "structure": {"cell": {"a": 4.358, "c": 10.717}, "sites": [["La", "2g", 0, 0.5, 0.2643], ["Pd", "1a", 0, 0, 0], ["Pd", "2g", 0, 0.5, 0.6193], ["In", "1b", 0.5, 0.5, 0], ["Ge", "1c", 0.5, 0.5, 0.5], ["Ge", "1d", 0, 0, 0.5], ["Ge", "2g", 0, 0.5, 0.8493]], "relaxed_in": "r²SCAN", "starting_structure": "a calculated one from the Alexandria database"}, "ground_state": {"method": "r²SCAN", "program": "our DFT code", "energy_above_hull_meV_per_atom": 20, "magnetic_order": "none"}, "run_times": {"this_property": ["Our DFT code, r²SCAN single point with Bader charges (10 atoms, 432 k-points): 40 s on 4 vCPUs (AMD EPYC)."]}}